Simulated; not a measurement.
{"formula": "InGaP2", "space_group": "P-4m2", "property": "point defect", "of": {"defect": "In vacancy"}, "method": {"name": "r²SCAN supercell at one k-point, searched from several starting structures in PBEsol, corrected for its size, and set against HSE06's band edges, with the energies of the states that are stable or nearly so from a larger supercell of 96 atoms", "program": "VASP 6.6.1, with our DFT code for the band edges and the permittivity, and pydefect 0.10.1 for the correction", "known_error": "This sort of defect wasn't checked systematically, but donors' levels deeper than 0.1 eV were 0.4 eV from measured ones on average, and anion vacancies' 0.6 eV; formation energies were 0.5 eV off for Schottky and Frenkel pairs, nearly all in halides, and a like calculation of neutral oxygen vacancies was 0.8 eV off; those tests had no larger supercell."}, "notes": ["Charges from +3 to −3 were calculated, in a supercell of 48 atoms whose images lie 10.6 Å apart. There, at one mean-value k-point, away from Γ, VASP relaxed 33 defect structures with PBEsol, and then, with r²SCAN, the best at each charge that the defect held. A relaxation stops, often at its first step in the second functional, once it is predicted to gain under 4 meV more in the first or 8 meV in the second, and that gain is counted. One that runs out of steps may have up to 50 meV left. The size correction (after Kumagai and Oba) uses a static permittivity of 12.2 to 12.3 by axis.", "At a charge of −1 or above, the vacancy's holes can bond the anions around it in many ways. So further starting structures brought those anions together, or moved one towards the empty site. The most promising new structures, if any, were also relaxed in r²SCAN, and count where it finds them clearly lower. A still lower one isn't ruled out.", "The remaining notes are on the crystal's structure and ground state.", "The gap in r²SCAN is typically 20 to 30% too narrow, by our tests."], "caution": "The crystal's structure or ground state is in some doubt; see the notes after the results.", "structure": {"cell": {"a": 4.002, "c": 5.718}, "sites": [["In", "1a", 0, 0, 0], ["Ga", "1c", 0.5, 0.5, 0.5], ["P", "2g", 0, 0.5, 0.2714]], "relaxed_in": "r²SCAN", "starting_structure": "an ordered model of a disordered alloy, made by putting other elements into a structure from the Materials Project or the Crystallography Open Database and relaxing it with the learned potential PET-OMat"}, "values": {"host_band_gap_eV": 1.75, "stable_charges": null, "transition_levels": [{"charges": "+3/+1", "above_valence_band_eV": null, "below_conduction_band_eV": null}, {"charges": "+1/-2", "above_valence_band_eV": null, "below_conduction_band_eV": null}, {"charges": "-2/-3", "above_valence_band_eV": 1.15, "below_conduction_band_eV": 0.6}], "formation_energy_with_fermi_level_at_valence_band_top_eV": {"+3": 1.54, "+2": 1.97, "+1": null, "0": null, "-1": 4.09, "-2": 4.83, "-3": 5.98}, "formation_energy_with_fermi_level_in_mid_gap_eV": null, "growth_for_these_energies": {"favours_the_defect": "most", "chemical_potentials_from_elements_at_0_K_eV": {"In": -0.76}, "in_equilibrium_with": ["the phases into which the crystal would decompose, in its place", "elemental P", "solid InP from the Materials Project"]}, "opposite_growth": {"chemical_potentials_from_elements_at_0_K_eV": {"In": 0.0}, "in_equilibrium_with": ["the phases into which the crystal would decompose, in its place", "elemental In"], "adds_to_formation_energy_eV": 0.76}, "unpaired_electrons": {"+3": 0, "+1": null, "-2": 1, "-3": 0}, "capture_of_a_carrier": {"charge_before": -1, "captures": "electron", "zero_phonon_line_eV": 1.01, "relaxation_energy_eV": 0.2, "mean_phonon_energy_meV": 21, "huang_rhys_factor": null, "classical_barrier_to_nonradiative_capture_eV": null, "emission_peak_if_radiative_eV": 0.81, "emission_width_at_300_K_eV": 0.25}}, "ground_state": {"method": "r²SCAN", "program": "our DFT code", "energy_above_hull_meV_per_atom": 29, "magnetic_order": "none"}, "notes_on_the_results": {"notes": ["Aligned by the mean electrostatic potential, HSE06's valence-band top lies 0.25 eV below r²SCAN's, and its conduction-band bottom 0.15 eV above r²SCAN's, whose gap is 1.35 eV with the supercell's settings. Unless it is said below, a deep level stays put while those edges move, so its depth changes by that edge's shift.", "With r²SCAN, VASP also relaxed the states that are stable or nearly so in a larger supercell, of 96 atoms whose images lie 14.0 Å apart, and corrected them likewise. That changed their energies by +0.09 eV at +3, 0.00 eV at +2, +0.01 eV at +1, −0.09 eV at 0, +0.10 eV at −1, −0.02 eV at −2 and −0.13 eV at −3. The results include those changes, while the structures, the relaxation that follows a capture and any other state's energy are the first cell's. A still larger cell might move (−2/−3) by up to as much again, either way.", "At a charge of −3, its 4 nearest P (at first 2.53 Å away) move about 0.25 Å inwards. At a charge of −2, with one unpaired electron and 67% of the atoms' spin on two P, its 4 nearest P (at first 2.53 Å away) move about 0.2 Å inwards. At a charge of +1, one P atom nearby moves 2.6 Å, into the empty site, and then has 3 P at 2.24 to 2.31 Å. At a charge of +3, one P atom nearby moves 2.6 Å, into the empty site, and then has 3 P at 2.24 to 2.29 Å.", "These energies put the crystal 29 meV per atom above its competing phases of other formulas, which is within the functional's error, so it is taken as level with them, which narrows the chemical potentials' range or fixes them.", "At a charge of −1 the defect can capture an electron from the conduction-band bottom, which frees 1.01 eV. The atoms then move, by 2.8 amu^½ Å in mass-weighted distance, and give 0.20 eV to phonons, so the emission peaks at 0.81 eV. Of that relaxation, 0.05 eV is the correction for the cell's size, mostly for the ions' polarisation beyond it. The motion and its forces are only those within the cell. By the forces that set off that motion, the phonons' mean energy is 21 meV. That makes the band 0.15 eV wide at half its height in the cold, and 0.25 eV at 300 K. The classical barrier to capture and the Huang–Rhys factor are too sensitive to the small forces that were left on the initial structure to be given. Any error in HSE06's gap passes into these energies. This capture is at the level (−1/−2), 0.74 eV above the valence-band top and 1.01 eV below the conduction-band bottom. That isn't among the levels above, since the state at a charge of −1 misses being stable by 0.14 eV where it comes nearest. In that state, with two unpaired electrons and 69% of the atoms' spin on four P, its 4 nearest P (at first 2.53 Å away) move about 0.2 Å inwards. Stiff modes rule the phonons' mean energy, so a Huang–Rhys factor made from it would be a lower bound. In our tests in GaN, this method's emission peaks were 0.15 to 0.9 eV too low.", "The size correction reaches 2.2 eV in the first supercell, so the energy at a charge of −3 is less sure. Each charge's spin was chosen at a k-point that splits degenerate levels, and in PBEsol unless another came close there, so a higher one may be the true one. At a charge of +1 and +3 it has in effect become P on In's site beside a vacancy of P. No barrier to that change was calculated, so a plain vacancy may persist, with other levels. Only the nearest neighbours are listed, so longer bonds may be left out.", "Separate calculations, on this crystal or similar ones, suggest that, at a charge of +1 or 0, the vacancy may have a lower structure than this search found. So the values that this is estimated to change most aren't given, and others may be off by some tenths of an eV. The other values and notes are for the structures that were found, which may persist behind a barrier that wasn't calculated.", "The remaining notes are on the crystal's structure and ground state.", "Another structure of this formula, one from Alexandria in space group I-42d, lies 17 meV per atom below the crystal."]}, "run_times": {"this_property": ["Our DFT code, r²SCAN single point (4 atoms, 96 k-points): 8 s on 4 vCPUs (Intel Xeon Platinum 8488C).", "Our DFT code, HSE06 single point with band energies (4 atoms, 245 k-points, bands at 1 k-point): 27 s on 16 vCPUs (AMD EPYC).", "Our DFT code, r²SCAN single point with band energies (4 atoms, 245 k-points, bands at 4 k-points): 6 s on 4 vCPUs (AMD EPYC).", "Our DFT code, r²SCAN DFPT Γ-point phonons, permittivity and Born charges with their ground state (4 atoms, 256 k-points, 864-point k-mesh for the density and further k-points of its own for the field's response): 58 s on 4 vCPUs (Intel Xeon 6975P-C).", "pydefect, finite-size charge corrections, 46 runs: 2 to 4 s each on 4 vCPUs, summing to 2.0 min.", "Its runs, timed or not, include those on the perfect crystal, and any on an element, but not those behind its hull of competing phases."]}}